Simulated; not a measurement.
{"material": "amorphous Mg₀.₇Hf₀.₃O₁.₃ on Si", "family": "amorphous insulators on silicon, germanium and other cubic channels", "design": {"channel": "Si", "host": "Mg", "guest": "Hf", "share": 0.3, "nitrogen": 0}, "what": "one periodic stack of amorphous Mg₀.₇Hf₀.₃O₁.₃ and Si(001), with two interfaces", "formula": "Hf17Mg39O89Si88", "method": "A stack is periodic, with two abrupt interfaces on Si(001), and has no native oxide, interlayer, hydrogen or fixed charge. The insulator has just enough extra anions to take the electrons of the faces' cut bonds. The insulator was melted and quenched between the faces by the learned potential PET-MAD, with every mass set to 25 u, under restraints that keep the channel whole, its back bonds free of anions, the anions apart and the film unpolarised. Then r²SCAN relaxed it for up to about eight steps at one k-point, with the channel's inner planes held, and lined up the two sides by the potentials at their atoms. The insulator's edges are medians over 6 cells of the glass alone, which PET-MAD quenched and r²SCAN relaxed. They are from PBE0 with 1/ε∞ of exact exchange, in one snapshot of PET-MAD's zero-point and 300 K vibrations. The channel's edges are HSE06's at r²SCAN's lattice, with the valence edge raised as spin–orbit coupling raises r²SCAN's. The code is our DFT code, but for the channel's lattice and spin–orbit shift and the glass's ε∞, which are VASP's.", "check_against_measurements": {"summary": "This method failed its check, against internal photoemission from one group on 12 channels and photoemission from seven groups on silicon. Between channels, a change in the insulator's conduction edge over the channel's valence edge was 0.68 eV off (root mean square), where 0.5 was allowed and predicting no change gives 0.70. A change of insulator was 0.69 eV off for electrons, against 0.64, and 0.87 for holes, against 0.92. Without silica, both were about twice as far off as predicting no change. Against internal photoemission, the conduction edges of insulators other than silica lay 0.5 eV too low on silicon, on average, and 0.5 eV too high on germanium. Barriers for holes were 0.7 eV too high on average, and Al₂O₃'s and HfO₂'s on silicon 0.9 to 2.3 eV too high. Nine of the alloy channels weren't compared, SiGe among them. The channel's gap, which the barrier for electrons subtracts, is unchecked, as are the density, the permittivity and the bonds.", "properties": {}}, "caveats": ["The potential feels no long-range field, and it sets where the ions near the interface end up, and so the interface's dipole. Melting eight pairs again in r²SCAN moved their mean barriers by up to 0.7 eV, and the standard errors leave that out.", "A stack has a gap if r²SCAN gives it over 0.3 eV at its one k-point. The others are averaged in, and the mean is unsound if they are the majority.", "By our own rule, a cell is partly crystallised if its cations' strongest Bragg peak is over half a perfect crystal's. Glassy ones have 0.15 to 0.4 of it, and some lie between.", "The hybrid's gaps of these glasses can miss those of real films by about 2 eV either way. Silica's is 9.9 eV against a measured 8.9 (Afanas'ev and Stesmans, 2000)."], "against_photoemission": "This very pair wasn't compared. In the check's MgO on Si, the insulator's conduction edge over the channel's valence edge is 0.80 eV below one group's measured value, and the barrier for holes is 0.31 eV above what follows from that group's gap of the insulator. This design may miss by another amount.", "this_stack": {"electron_barrier_ev": 1.769, "hole_barrier_ev": 3.113, "r2scan_gap_at_one_k_point_ev": 1.242}, "mean_of_all_stacks": {"electron_barrier_ev": 1.671, "hole_barrier_ev": 3.21, "percent_with_a_gap": 90.0}, "partly_crystallised": false, "strongest_bragg_peak_of_the_cations": 0.403, "mean_atom_of_the_channel_faces": {"bonds_to_insulator_anions": 2.0, "bonds_to_insulator_cations": 0.25, "bonds_along_the_face": 0.0, "share_with_under_four_bonds": 0.0}, "largest_force_left_ev_angstrom": 0.042, "quench_ps": 14.7, "structure_from_learned_potential": {"lattice_angstrom": [[10.88, 0.0, 0.0], [0.0, 10.88, 0.0], [0.0, 0.0, 30.214]], "sites_fractional": [["Si", 0.0132, 0.0197, 0.4509], ["Si", 0.2228, 0.229, 0.4529], ["Si", 0.0039, 0.5201, 0.4538], ["Si", 0.2204, 0.7225, 0.4476], ["Si", 0.5032, 0.0246, 0.4536], ["Si", 0.7264, 0.2266, 0.4515], ["Si", 0.5078, 0.5228, 0.4489], ["Si", 0.7286, 0.7271, 0.4518], ["Si", 0.1149, 0.3745, 0.4096], ["Si", 0.3661, 0.1267, 0.4057], ["Si", 0.119, 0.8744, 0.4061], ["Si", 0.3668, 0.6227, 0.4029], ["Si", 0.6206, 0.3741, 0.4079], ["Si", 0.8704, 0.1241, 0.4059], ["Si", 0.6174, 0.8768, 0.4105], ["Si", 0.8698, 0.6247, 0.4052], ["Si", 0.9963, 0.2504, 0.3613], ["Si", 0.248, 0.9965, 0.3606], ["Si", 0.9959, 0.7503, 0.3604], ["Si", 0.2439, 0.4926, 0.3608], ["Si", 0.4965, 0.2503, 0.3612], ["Si", 0.746, 0.9957, 0.3619], ["Si", 0.4979, 0.7516, 0.3614], ["Si", 0.7474, 0.4961, 0.3609], ["Si", 0.125, 0.125, 0.3151], ["Si", 0.375, 0.375, 0.3151], ["Si", 0.125, 0.625, 0.3151], ["Si", 0.375, 0.875, 0.3151], ["Si", 0.625, 0.125, 0.3151], ["Si", 0.875, 0.375, 0.3151], ["Si", 0.625, 0.625, 0.3151], ["Si", 0.875, 0.875, 0.3151], ["Si", 0.0, 0.0, 0.2701], ["Si", 0.25, 0.25, 0.2701], ["Si", 0.0, 0.5, 0.2701], ["Si", 0.25, 0.75, 0.2701], ["Si", 0.5, 0.0, 0.2701], ["Si", 0.75, 0.25, 0.2701], ["Si", 0.5, 0.5, 0.2701], ["Si", 0.75, 0.75, 0.2701], ["Si", 0.125, 0.375, 0.2251], ["Si", 0.375, 0.125, 0.2251], ["Si", 0.125, 0.875, 0.2251], ["Si", 0.375, 0.625, 0.2251], ["Si", 0.625, 0.375, 0.2251], ["Si", 0.875, 0.125, 0.2251], ["Si", 0.625, 0.875, 0.2251], ["Si", 0.875, 0.625, 0.2251], ["Si", 0.0, 0.25, 0.18], ["Si", 0.25, 0.0, 0.18], ["Si", 0.0, 0.75, 0.18], ["Si", 0.25, 0.5, 0.18], ["Si", 0.5, 0.25, 0.18], ["Si", 0.75, 0.0, 0.18], ["Si", 0.5, 0.75, 0.18], ["Si", 0.75, 0.5, 0.18], ["Si", 0.125, 0.125, 0.135], ["Si", 0.375, 0.375, 0.135], ["Si", 0.125, 0.625, 0.135], ["Si", 0.375, 0.875, 0.135], ["Si", 0.625, 0.125, 0.135], ["Si", 0.875, 0.375, 0.135], ["Si", 0.625, 0.625, 0.135], ["Si", 0.875, 0.875, 0.135], ["Si", 0.0023, 0.0017, 0.0893], ["Si", 0.253, 0.2455, 0.0906], ["Si", 0.0036, 0.5007, 0.0906], ["Si", 0.2469, 0.7514, 0.0907], ["Si", 0.5089, 0.9968, 0.0878], ["Si", 0.7511, 0.2511, 0.088], ["Si", 0.5105, 0.4948, 0.0907], ["Si", 0.7465, 0.7525, 0.0876], ["Si", 0.132, 0.3745, 0.0469], ["Si", 0.3879, 0.1315, 0.0453], ["Si", 0.1298, 0.8811, 0.0434], ["Si", 0.379, 0.6213, 0.0517], ["Si", 0.639, 0.3837, 0.0401], ["Si", 0.8831, 0.1302, 0.0433], ["Si", 0.6319, 0.8777, 0.036], ["Si", 0.8833, 0.6305, 0.0461], ["Si", 0.9941, 0.2767, 0.0001], ["Si", 0.2801, 0.9897, 0.002], ["Si", 0.9873, 0.7704, 1.0], ["Si", 0.2804, 0.4784, 0.0061], ["Si", 0.4943, 0.2731, 0.9984], ["Si", 0.7916, 0.9924, 0.9932], ["Si", 0.4723, 0.7541, 0.0021], ["Si", 0.7938, 0.4937, 0.9958], ["O", 0.3029, 0.87, 0.8223], ["O", 0.1988, 0.0012, 0.6599], ["O", 0.2337, 0.317, 0.6259], ["O", 0.2574, 0.0526, 0.9535], ["O", 0.284, 0.2691, 0.4991], ["Mg", 0.9616, 0.3616, 0.906], ["O", 0.3097, 0.0105, 0.7365], ["O", 0.8935, 0.3811, 0.9808], ["O", 0.337, 0.2155, 0.8825], ["O", 0.2648, 0.7822, 0.5811], ["O", 0.0113, 0.5261, 0.8827], ["Mg", 0.6389, 0.151, 0.5339], ["Mg", 0.9129, 0.8978, 0.6521], ["O", 0.2268, 0.0547, 0.5669], ["O", 0.4979, 0.0052, 0.6258], ["Mg", 0.5628, 0.6236, 0.5303], ["O", 0.3959, 0.7217, 0.7665], ["Mg", 0.3541, 0.8082, 0.9271], ["Mg", 0.0525, 0.4146, 0.7238], ["Mg", 0.1021, 0.3933, 0.5867], ["O", 0.7916, 0.0574, 0.9448], ["O", 0.9744, 0.7799, 0.8588], ["O", 0.1635, 0.6026, 0.809], ["O", 0.4694, 0.1078, 0.7891], ["O", 0.986, 0.5754, 0.6987], ["Mg", 0.6983, 0.4764, 0.8975], ["Mg", 0.4053, 0.5219, 0.9289], ["Hf", 0.8536, 0.1627, 0.7227], ["Mg", 0.845, 0.3745, 0.6426], ["Mg", 0.8866, 0.9462, 0.897], ["O", 0.8454, 0.2147, 0.7884], ["O", 0.1142, 0.6213, 0.465], ["Mg", 0.698, 0.8921, 0.7091], ["Hf", 0.6252, 0.8906, 0.6029], ["O", 0.2932, 0.34, 0.7999], ["O", 0.4427, 0.0038, 0.5027], ["Mg", 0.4554, 0.104, 0.912], ["O", 0.5972, 0.916, 0.8106], ["O", 0.2398, 0.5431, 0.9607], ["O", 0.8858, 0.7169, 0.7769], ["Mg", 0.1454, 0.8929, 0.6068], ["Hf", 0.8118, 0.6198, 0.7259], ["O", 0.3837, 0.3027, 0.7156], ["O", 0.9402, 0.3034, 0.6916], ["O", 0.073, 0.2695, 0.8621], ["O", 0.5134, 0.7167, 0.8547], ["O", 0.7447, 0.5124, 0.6676], ["O", 0.2783, 0.7667, 0.4934], ["Mg", 0.1368, 0.6183, 0.917], ["O", 0.0059, 0.2355, 0.5723], ["Mg", 0.3646, 0.8654, 0.5366], ["O", 1.0, 0.7233, 0.5475], ["Mg", 0.8836, 0.876, 0.5437], ["Hf", 0.8618, 0.6117, 0.5466], ["Mg", 0.6232, 0.394, 0.7028], ["O", 0.4707, 0.683, 0.9546], ["O", 0.4956, 0.2542, 0.5515], ["Hf", 0.6017, 0.8728, 0.8762], ["O", 0.5663, 0.743, 0.6464], ["O", 0.7181, 0.4668, 0.7569], ["Hf", 0.372, 0.4071, 0.6556], ["O", 0.239, 0.739, 0.8873], ["Mg", 0.8787, 0.8969, 0.7948], ["Mg", 0.5889, 0.3712, 0.5871], ["Mg", 0.7033, 0.1888, 0.9143], ["O", 0.9286, 0.4831, 0.4996], ["O", 0.7913, 0.7347, 0.5956], ["Mg", 0.8433, 0.0987, 0.5984], ["Mg", 0.9814, 0.1251, 0.8276], ["Hf", 0.7876, 0.3858, 0.8103], ["O", 0.015, 0.7045, 0.9533], ["O", 0.7641, 0.5559, 0.8427], ["O", 0.4787, 0.518, 0.7028], ["O", 0.6148, 0.6284, 0.4638], ["O", 0.4432, 0.5169, 0.6054], ["Mg", 0.3579, 0.4685, 0.7519], ["Mg", 0.1838, 0.1458, 0.6221], ["Mg", 0.6105, 0.1501, 0.6488], ["Mg", 0.3481, 0.4082, 0.5361], ["O", 0.7677, 0.2572, 0.5018], ["O", 0.1171, 0.1246, 0.4682], ["Hf", 0.4902, 0.7031, 0.7085], ["Mg", 0.3713, 0.9452, 0.6725], ["O", 0.0564, 0.2451, 0.9515], ["Mg", 0.665, 0.6111, 0.6216], ["Hf", 0.1185, 0.9946, 0.7285], ["O", 0.74, 0.9907, 0.6484], ["Hf", 0.4298, 0.9192, 0.7783], ["O", 0.0573, 0.7645, 0.6451], ["O", 0.9589, 0.026, 0.6964], ["O", 0.461, 0.5148, 0.805], ["O", 0.5324, 0.4271, 0.8986], ["Mg", 0.921, 0.6474, 0.6399], ["Mg", 0.1613, 0.4204, 0.8374], ["Hf", 0.9832, 0.6212, 0.8221], ["Mg", 0.8708, 0.6826, 0.9116], ["O", 0.9634, 0.451, 0.7895], ["Mg", 0.8675, 0.3324, 0.5472], ["O", 0.6167, 0.1233, 0.4655], ["Mg", 0.6125, 0.6219, 0.8056], ["O", 0.6163, 0.2931, 0.8191], ["O", 0.5117, 0.896, 0.7153], ["Hf", 0.444, 0.3642, 0.8462], ["O", 0.7505, 0.2594, 0.5985], ["O", 0.8215, 0.766, 0.6855], ["O", 0.2222, 0.5009, 0.7066], ["O", 0.1376, 0.1825, 0.7455], ["O", 0.4588, 0.5001, 0.4987], ["O", 0.7969, 0.3258, 0.8838], ["O", 0.7684, 0.5585, 0.9481], ["O", 0.1319, 0.8103, 0.7359], ["Mg", 0.362, 0.1417, 0.5376], ["Hf", 0.1689, 0.1605, 0.9059], ["Mg", 0.1316, 0.8805, 0.8457], ["O", 0.6477, 0.7015, 0.7457], ["O", 0.2033, 0.4985, 0.5527], ["O", 0.9637, 0.9799, 0.499], ["O", 0.0697, 0.023, 0.883], ["O", 0.5177, 0.7779, 0.5609], ["O", 0.9304, 0.4887, 0.5961], ["O", 0.361, 0.8615, 0.9915], ["O", 0.8253, 0.0227, 0.8418], ["O", 0.5279, 0.3153, 0.6462], ["Hf", 0.3173, 0.1938, 0.7589], ["O", 0.6852, 0.5225, 0.5631], ["Hf", 0.3355, 0.6703, 0.832], ["O", 0.9741, 0.9737, 0.5929], ["Mg", 0.1728, 0.6694, 0.5406], ["O", 0.3091, 0.4972, 0.8716], ["Hf", 0.1541, 0.6832, 0.6937], ["O", 0.7829, 0.7462, 0.5019], ["O", 0.6077, 0.0838, 0.8738], ["Mg", 0.0649, 0.0862, 0.5406], ["O", 0.8923, 0.8814, 0.985], ["O", 0.0421, 0.9818, 0.7918], ["O", 0.4692, 0.9292, 0.914], ["O", 0.3903, 0.3831, 0.9848], ["Hf", 0.6679, 0.0996, 0.81], ["O", 0.3277, 0.7401, 0.6721], ["O", 0.696, 0.222, 0.7009], ["O", 0.5513, 0.2049, 0.9554], ["O", 0.7548, 0.8179, 0.9034], ["O", 0.7204, 0.9992, 0.559], ["Mg", 0.398, 0.6969, 0.6102], ["O", 0.7606, 0.0074, 0.7547]]}, "structure_after_r2scan": {"lattice_angstrom": [[10.88, 0.0, 0.0], [0.0, 10.88, 0.0], [0.0, 0.0, 30.214]], "sites_fractional": [["Si", 0.0127, 0.0183, 0.4494], ["Si", 0.2228, 0.2271, 0.4519], ["Si", 0.0053, 0.5197, 0.4525], ["Si", 0.2213, 0.7224, 0.4469], ["Si", 0.5048, 0.0241, 0.4527], ["Si", 0.7279, 0.2256, 0.4505], ["Si", 0.5078, 0.522, 0.4475], ["Si", 0.7287, 0.7258, 0.4507], ["Si", 0.116, 0.3736, 0.4093], ["Si", 0.3669, 0.1259, 0.4054], ["Si", 0.1193, 0.8737, 0.4056], ["Si", 0.3668, 0.6228, 0.4023], ["Si", 0.6213, 0.3734, 0.4076], ["Si", 0.8708, 0.1238, 0.405], ["Si", 0.6184, 0.8764, 0.4101], ["Si", 0.8703, 0.6241, 0.4046], ["Si", 0.9972, 0.2501, 0.3607], ["Si", 0.248, 0.9963, 0.3601], ["Si", 0.9961, 0.7498, 0.3598], ["Si", 0.2437, 0.4925, 0.3603], ["Si", 0.4968, 0.2498, 0.3608], ["Si", 0.7458, 0.9956, 0.3613], ["Si", 0.4984, 0.7513, 0.3609], ["Si", 0.7473, 0.4958, 0.3604], ["Si", 0.125, 0.125, 0.3151], ["Si", 0.375, 0.375, 0.3151], ["Si", 0.125, 0.625, 0.3151], ["Si", 0.375, 0.875, 0.3151], ["Si", 0.625, 0.125, 0.3151], ["Si", 0.875, 0.375, 0.3151], ["Si", 0.625, 0.625, 0.3151], ["Si", 0.875, 0.875, 0.3151], ["Si", 0.0, 0.0, 0.2701], ["Si", 0.25, 0.25, 0.2701], ["Si", 0.0, 0.5, 0.2701], ["Si", 0.25, 0.75, 0.2701], ["Si", 0.5, 0.0, 0.2701], ["Si", 0.75, 0.25, 0.2701], ["Si", 0.5, 0.5, 0.2701], ["Si", 0.75, 0.75, 0.2701], ["Si", 0.125, 0.375, 0.2251], ["Si", 0.375, 0.125, 0.2251], ["Si", 0.125, 0.875, 0.2251], ["Si", 0.375, 0.625, 0.2251], ["Si", 0.625, 0.375, 0.2251], ["Si", 0.875, 0.125, 0.2251], ["Si", 0.625, 0.875, 0.2251], ["Si", 0.875, 0.625, 0.2251], ["Si", 0.0, 0.25, 0.18], ["Si", 0.25, 0.0, 0.18], ["Si", 0.0, 0.75, 0.18], ["Si", 0.25, 0.5, 0.18], ["Si", 0.5, 0.25, 0.18], ["Si", 0.75, 0.0, 0.18], ["Si", 0.5, 0.75, 0.18], ["Si", 0.75, 0.5, 0.18], ["Si", 0.125, 0.125, 0.135], ["Si", 0.375, 0.375, 0.135], ["Si", 0.125, 0.625, 0.135], ["Si", 0.375, 0.875, 0.135], ["Si", 0.625, 0.125, 0.135], ["Si", 0.875, 0.375, 0.135], ["Si", 0.625, 0.625, 0.135], ["Si", 0.875, 0.875, 0.135], ["Si", 0.0014, 0.0016, 0.0894], ["Si", 0.2534, 0.2447, 0.0906], ["Si", 0.0035, 0.5, 0.0907], ["Si", 0.2473, 0.7513, 0.0908], ["Si", 0.508, 0.9964, 0.0877], ["Si", 0.7514, 0.2508, 0.0881], ["Si", 0.5092, 0.4954, 0.0906], ["Si", 0.7465, 0.7519, 0.0877], ["Si", 0.1308, 0.3729, 0.0468], ["Si", 0.3866, 0.1297, 0.0449], ["Si", 0.129, 0.8804, 0.0437], ["Si", 0.3765, 0.62, 0.0513], ["Si", 0.6376, 0.3826, 0.0404], ["Si", 0.8808, 0.1286, 0.0429], ["Si", 0.6296, 0.8762, 0.0358], ["Si", 0.8823, 0.6286, 0.0463], ["Si", 0.9922, 0.2751, 0.0], ["Si", 0.2781, 0.9881, 0.0016], ["Si", 0.9861, 0.7698, 0.0009], ["Si", 0.2789, 0.4766, 0.0056], ["Si", 0.4935, 0.2718, 0.9985], ["Si", 0.789, 0.9896, 0.9931], ["Si", 0.4697, 0.7528, 0.0018], ["Si", 0.7913, 0.4915, 0.9963], ["O", 0.2969, 0.8676, 0.8207], ["O", 0.195, 0.9981, 0.658], ["O", 0.2393, 0.3105, 0.6226], ["O", 0.2524, 0.0494, 0.9529], ["O", 0.2826, 0.2663, 0.4986], ["Mg", 0.9578, 0.3608, 0.9055], ["O", 0.306, 0.0068, 0.735], ["O", 0.8912, 0.3798, 0.9814], ["O", 0.3326, 0.212, 0.8812], ["O", 0.2625, 0.7785, 0.5805], ["O", 0.9983, 0.531, 0.885], ["Mg", 0.6428, 0.1501, 0.5331], ["Mg", 0.9101, 0.892, 0.6508], ["O", 0.229, 0.0466, 0.5642], ["O", 0.4964, 0.0014, 0.6241], ["Mg", 0.5625, 0.6229, 0.5287], ["O", 0.3943, 0.7201, 0.7659], ["Mg", 0.3546, 0.8072, 0.9258], ["Mg", 0.0521, 0.411, 0.7226], ["Mg", 0.1055, 0.3905, 0.5853], ["O", 0.788, 0.0522, 0.9442], ["O", 0.9741, 0.7796, 0.8591], ["O", 0.1576, 0.6022, 0.8091], ["O", 0.466, 0.1057, 0.7875], ["O", 0.9833, 0.5719, 0.6993], ["Mg", 0.6944, 0.4742, 0.8968], ["Mg", 0.4012, 0.5211, 0.9273], ["Hf", 0.8536, 0.1601, 0.7218], ["Mg", 0.8449, 0.37, 0.6412], ["Mg", 0.886, 0.9391, 0.8946], ["O", 0.8428, 0.2123, 0.7874], ["O", 0.1159, 0.62, 0.4641], ["Mg", 0.6934, 0.891, 0.7072], ["Hf", 0.6241, 0.8862, 0.6011], ["O", 0.2907, 0.3369, 0.7977], ["O", 0.4443, 0.0022, 0.5017], ["Mg", 0.4529, 0.103, 0.9114], ["O", 0.5932, 0.9139, 0.8096], ["O", 0.2366, 0.5375, 0.9596], ["O", 0.8812, 0.7146, 0.7773], ["Mg", 0.1411, 0.8859, 0.6061], ["Hf", 0.8093, 0.6188, 0.726], ["O", 0.3796, 0.2966, 0.7128], ["O", 0.9413, 0.2997, 0.69], ["O", 0.0696, 0.27, 0.8619], ["O", 0.5083, 0.7168, 0.8546], ["O", 0.7469, 0.512, 0.6647], ["O", 0.2774, 0.7674, 0.4929], ["Mg", 0.1336, 0.6179, 0.917], ["O", 0.0131, 0.2304, 0.5714], ["Mg", 0.3587, 0.8689, 0.5367], ["O", 0.9993, 0.7211, 0.5465], ["Mg", 0.8816, 0.8728, 0.542], ["Hf", 0.8627, 0.6084, 0.5459], ["Mg", 0.6267, 0.3927, 0.7006], ["O", 0.4687, 0.6811, 0.9543], ["O", 0.4977, 0.253, 0.5497], ["Hf", 0.6009, 0.8722, 0.8754], ["O", 0.5651, 0.7421, 0.6459], ["O", 0.7229, 0.4599, 0.7539], ["Hf", 0.3743, 0.4027, 0.6537], ["O", 0.2407, 0.7332, 0.8871], ["Mg", 0.8714, 0.8965, 0.7924], ["Mg", 0.5916, 0.3683, 0.5853], ["Mg", 0.7011, 0.1859, 0.914], ["O", 0.9317, 0.4817, 0.4985], ["O", 0.7876, 0.7315, 0.5946], ["Mg", 0.8412, 0.0922, 0.5981], ["Mg", 0.9764, 0.1228, 0.8268], ["Hf", 0.7845, 0.3833, 0.8094], ["O", 0.0154, 0.7054, 0.9541], ["O", 0.7564, 0.552, 0.841], ["O", 0.4786, 0.5135, 0.7017], ["O", 0.6137, 0.6284, 0.4621], ["O", 0.4504, 0.5169, 0.605], ["Mg", 0.3568, 0.4629, 0.7499], ["Mg", 0.1773, 0.1417, 0.6187], ["Mg", 0.6084, 0.1455, 0.6478], ["Mg", 0.3499, 0.4054, 0.5347], ["O", 0.7725, 0.2547, 0.5006], ["O", 0.1169, 0.1225, 0.467], ["Hf", 0.4865, 0.6997, 0.7075], ["Mg", 0.3684, 0.943, 0.671], ["O", 0.0534, 0.2432, 0.9512], ["Mg", 0.6566, 0.6065, 0.6197], ["Hf", 0.1153, 0.9916, 0.7268], ["O", 0.7381, 0.9869, 0.6468], ["Hf", 0.4261, 0.916, 0.7771], ["O", 0.0518, 0.7581, 0.6439], ["O", 0.9562, 0.0232, 0.6943], ["O", 0.4566, 0.5126, 0.8039], ["O", 0.5278, 0.4256, 0.8972], ["Mg", 0.9121, 0.6406, 0.6403], ["Mg", 0.1559, 0.4159, 0.8339], ["Hf", 0.9779, 0.6199, 0.823], ["Mg", 0.8707, 0.6779, 0.9132], ["O", 0.9649, 0.446, 0.7919], ["Mg", 0.8732, 0.3281, 0.5463], ["O", 0.6183, 0.1227, 0.4646], ["Mg", 0.6058, 0.6222, 0.8057], ["O", 0.6122, 0.2924, 0.8173], ["O", 0.5081, 0.8929, 0.7144], ["Hf", 0.439, 0.3619, 0.8452], ["O", 0.7528, 0.2553, 0.5961], ["O", 0.8187, 0.7639, 0.6854], ["O", 0.2211, 0.4973, 0.7045], ["O", 0.1337, 0.1782, 0.7451], ["O", 0.4578, 0.4997, 0.4973], ["O", 0.7935, 0.3228, 0.8832], ["O", 0.764, 0.5545, 0.9484], ["O", 0.1292, 0.8074, 0.7341], ["Mg", 0.3637, 0.1399, 0.5367], ["Hf", 0.1649, 0.1589, 0.905], ["Mg", 0.1256, 0.8815, 0.8425], ["O", 0.6434, 0.6956, 0.7448], ["O", 0.2078, 0.4982, 0.5529], ["O", 0.963, 0.9766, 0.4974], ["O", 0.0667, 0.0232, 0.8807], ["O", 0.5153, 0.7756, 0.5597], ["O", 0.9313, 0.4817, 0.5941], ["O", 0.3585, 0.8596, 0.9908], ["O", 0.82, 0.0184, 0.8406], ["O", 0.5307, 0.3123, 0.6445], ["Hf", 0.3144, 0.1902, 0.757], ["O", 0.6854, 0.5205, 0.5608], ["Hf", 0.3307, 0.6678, 0.831], ["O", 0.9736, 0.9699, 0.5914], ["Mg", 0.1725, 0.6672, 0.5396], ["O", 0.3039, 0.4918, 0.87], ["Hf", 0.1502, 0.6797, 0.6922], ["O", 0.7824, 0.7426, 0.5009], ["O", 0.6047, 0.0842, 0.8726], ["Mg", 0.0661, 0.08, 0.5387], ["O", 0.8895, 0.8785, 0.9858], ["O", 0.0355, 0.9795, 0.7897], ["O", 0.4705, 0.9285, 0.9141], ["O", 0.3894, 0.3812, 0.9851], ["Hf", 0.6617, 0.099, 0.8087], ["O", 0.3243, 0.7364, 0.671], ["O", 0.6986, 0.2202, 0.6982], ["O", 0.5485, 0.2049, 0.9547], ["O", 0.7529, 0.8119, 0.9021], ["O", 0.7208, 0.9954, 0.5574], ["Mg", 0.3963, 0.6951, 0.6091], ["O", 0.7562, 0.0066, 0.7528]]}, "definitions": "The barrier for holes is the channel's valence edge less the insulator's, and that for electrons is the insulator's conduction edge less the channel's. By our own rule, the glass's valence edge passes over one filled level for every 20 anions, which in oxides usually puts it 0.2 to 0.7 eV under the highest, and with nitrogen can put it further. Its conduction edge passes over up to as many empty levels that are spread over fewer than ten atoms.", "run_times": ["r²SCAN and HSE06 on the channel's crystal in our DFT code (8 atoms): 26 s on 16 vCPUs (Intel Xeon).", "melt, quench and vibrations of the glass with PET-MAD, 6 runs (115 atoms): 2,476 to 5,601 s each on 4 vCPUs (AMD EPYC).", "r²SCAN relaxation of the glass in our DFT code, 6 runs (115 atoms): 113 to 581 s each on 16 vCPUs (AMD EPYC, Intel Xeon).", "levels of the glass in our DFT code, once with HSE06 and twice with dielectric-dependent PBE0, 6 runs (115 atoms): 352 to 670 s each on 16 vCPUs (AMD EPYC, Intel Xeon).", "melt and quench of the insulator on the channel with PET-MAD, 10 runs (233 atoms): 897 to 1,316 s each on 16 vCPUs (AMD EPYC, Intel Xeon).", "r²SCAN relaxation of the stack in our DFT code, 10 runs (233 atoms): 163 to 387 s each on 16 vCPUs (AMD EPYC, Intel Xeon)."]}